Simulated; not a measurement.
{"formula": "Sc2Co4Ga3", "space_group": "C2/m", "property": "electric field gradients and quadrupole couplings", "method": {"name": "r²SCAN", "program": "dft", "known_error": "In our tests on 74 crystals, none a known magnet or with a U, 83 quadrupole couplings lay typically 10% from the measured ones, but small ones can be far off, and in four salts with nearly degenerate d orbitals Fe's Mössbauer splittings were mostly 1.6 to 3 times too large."}, "notes": ["The gradients are for atoms at rest. Vzz is the tensor's principal value of largest size. A coupling is the size of eQVzz/h, for the isotope's tabulated quadrupole moment Q (Stone, IAEA, INDC(NDS)-0833, 2021). A site's number counts its element's sites in the structure's order.", "The gradients are those of the magnetic state, whose order, uneven filling of the orbitals or slight distortion can give a site a gradient or an asymmetry that the structure's symmetry forbids. Where it makes a site's atoms differ, the largest is given. An NQR line leaves out the hyperfine field of that order, which would split it.", "The remaining notes are on the crystal's structure and ground state.", "r²SCAN puts the magnetic metals Cr, Fe and Co too low in energy beside many of their compounds, so one that has been made can seem unstable, most of all where that element is among its competing phases.", "r²SCAN can give a metal moments that are too large, or that the real one lacks, and can choose the wrong order."], "caution": "Some of these results are doubtful; see the notes after them.", "structure": {"cell": {"a": 7.339, "b": 4.326, "c": 7.877, "beta": 86}, "sites": [["Sc", "4i", 0.3424, 0, 0.7828], ["Co", "4i", -0.0164, 0, 0.3506], ["Co", "4i", 0.3276, 0, 0.1064], ["Ga", "2a", 0, 0, 0], ["Ga", "4i", 0.3141, 0, 0.4135]], "relaxed_in": "r²SCAN", "starting_structure": "a calculated one from the Alexandria database"}, "values": {"sites": {"Sc": {"Vzz_1e21_V_per_m2": 1.7, "asymmetry": 0.06, "isotope": "45Sc", "quadrupole_coupling_size_MHz": 9.06, "highest_NQR_line_MHz": 1.94}, "Co1": {"Vzz_1e21_V_per_m2": 2.57, "asymmetry": 0.04, "isotope": "59Co", "quadrupole_coupling_size_MHz": 26.1, "highest_NQR_line_MHz": 5.59}, "Co2": {"Vzz_1e21_V_per_m2": -0.48, "asymmetry": 0.56, "isotope": "59Co", "quadrupole_coupling_size_MHz": 4.87, "highest_NQR_line_MHz": 1.01}, "Ga1": {"Vzz_1e21_V_per_m2": 3.36, "asymmetry": 0.29, "Vzz_axis": "towards a neighbouring Co", "isotope": "69Ga", "quadrupole_coupling_size_MHz": 13.9, "highest_NQR_line_MHz": 7.04}, "Ga2": {"Vzz_1e21_V_per_m2": -2.78, "asymmetry": 0.34, "Vzz_axis": "at 38° to its shortest bond (to Co)", "isotope": "69Ga", "quadrupole_coupling_size_MHz": 11.5, "highest_NQR_line_MHz": 5.85}}}, "ground_state": {"method": "r²SCAN", "program": "dft", "energy_above_hull_meV_per_atom": 54, "magnetic_order": "antiferromagnetic"}, "notes_on_the_results": {"notes": ["By Löwdin's projections, Ga1's p orbital along the axis of Vzz holds 0.92 electrons, and the two across it 0.96 each on average; Ga2's p orbital along the axis of Vzz holds 0.91 electrons, and the two across it 0.85 each on average. These counts move charge from anions to cations, so they compare only between sites with like neighbours, and to about 0.03 electron. In our tests an imbalance of under 0.2 electron followed the gradient poorly.", "At Sc, Co1 and Co2, a coarser mesh of k-points may change the gradient by up to a quarter, or by 0.04 × 10²¹ V/m² where it is small.", "The remaining notes are on the crystal's structure and ground state.", "Against the structure on which the magnetic orders were first compared, the lowest one's relaxation strains the crystal by up to 3.5% and shifts atoms by up to 0.12 Å."]}, "run_times": {"this_property": ["r²SCAN single point with electric field gradients, 2 runs (18 atoms, spin-polarised): 90 s (420 k-points) and 9.7 min (840 k-points) on 16 vCPUs.", "r²SCAN single point (18 atoms, 384 k-points, spin-polarised): 4.6 min on 16 vCPUs (Intel Xeon).", "Together these used 4.2 vCPU-hours."]}}